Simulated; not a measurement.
{"formula": "V12CrSn3", "space_group": "Pmmm", "property": "magnetic ground state among collinear orders", "method": {"name": "r²SCAN", "program": "dft", "known_error": "On metals of V to Ni other than oxides and halides in our tests, it told rightly whether a magnet has a net moment or is an antiferromagnet in 82 of 96, made strong magnets' net moments 14% too large on average, and gave moments to 13 of 22 that have no magnetic order. Its competing phases and elements may have used any of our builds. Put on one zero, their energies agreed within 0.13 meV per atom in nine of ten, but about one magnetic run in fifty ended in another state."}, "notes": ["The moments are spins alone, and a site's is that within a sphere whose radius is about 0.4 of its atom's shortest bond.", "A label such as V1 counts that element's sites, in the structure's order.", "The values with spin–orbit coupling rest on a further run, with no atom moved and the spins started along c. All the others leave it out.", "r²SCAN puts the magnetic metals Cr, Fe and Co too low in energy beside many of their compounds, so one that has been made can seem unstable, most of all where that element is among its competing phases.", "Plain r²SCAN's moments in the antiferromagnetic metals that we tested were about right where the measured ones are large, but 1 to 2 μB too high where those are about 2 μB or less. Plain r²SCAN also gives moments, small or large, to many metals that have no magnetic order."], "caution": "Some of these results are doubtful; see the notes after them.", "values": {"magnetic_order": "antiferromagnetic", "kind_of_order_is_decided_in_this_method": true, "net_moment_μB_per_formula_unit": 0.0, "site_moments_μB": {"V1": [0.15, -0.15], "V2": [0.99, -0.99], "V3": [0.44, -0.44], "V4": [0.95, -0.95], "V5": [0.58, -0.58], "Cr": [1.82, -1.82]}, "with_spin_orbit": {"sizes_of_spin_moments_μB": {"V": {"from": 0.14, "to": 0.99}, "Cr": 1.81}}, "without_it_on_the_same_k_points": {"sizes_of_spin_moments_μB": {"V": {"from": 0.14, "to": 0.99}, "Cr": 1.81}}, "list_of_orders": [{"order": "the ground state's order (spins opposed in all of the V2–V2 pairs at 2.42 Å, all of the V4–V4 pairs at 2.52 Å, none of the V2–V2 pairs at 4.88 Å and none of the Cr–Cr pairs at 4.88 Å)", "energy_meV_per_magnetic_atom": -12.2}, {"order": "spins opposed in all of the V2–V2 pairs at 2.42 Å, none of the V4–V4 pairs at 2.52 Å, none of the V2–V2 pairs at 4.88 Å and none of the Cr–Cr pairs at 4.88 Å (0.2 to 0.8 μB on V)", "energy_meV_per_magnetic_atom": -9.7}, {"order": "spins opposed in all of the V2–V2 pairs at 2.42 Å, all of the V4–V4 pairs at 2.52 Å, half of the V2–V2 pairs at 4.88 Å and half of the Cr–Cr pairs at 4.88 Å (0.9 μB on Cr)", "energy_meV_per_magnetic_atom": -7.9}, {"order": "no moments", "energy_meV_per_magnetic_atom": 0}]}, "structure": {"cell": {"a": 4.88, "b": 4.928, "c": 9.775}, "sites": [["V", "2i", 0.263, 0, 0], ["V", "2j", 0.2498, 0, 0.5], ["V", "2r", 0, 0.5, 0.1146], ["V", "2r", 0, 0.5, 0.3693], ["V", "4v", 0.5, 0.2632, 0.2363], ["Cr", "1f", 0.5, 0.5, 0], ["Sn", "1h", 0.5, 0.5, 0.5], ["Sn", "2q", 0, 0, 0.2481]], "relaxed_in": "r²SCAN", "starting_structure": "a calculated one from the Alexandria database"}, "ground_state": {"method": "r²SCAN", "program": "dft", "energy_above_hull_meV_per_atom": 39}, "notes_on_the_results": {"notes": ["By their coarse meshes of k-points, the list's energies can be several meV off.", "Spins are parallel out to 2.33 Å, and opposed in all of the V2–V2 pairs at 2.44 Å and in all of the V4–V4 pairs at 2.55 Å. That leaves out the V atoms with smaller moments.", "This is the lowest state found from 67 collinear starts. The list's distances and energies, per magnetic atom, are from rougher runs with fewer k-points, on the structure relaxed from parallel spins. With the two compared states relaxed and with the full k-points, this state lies 6.5 meV per magnetic atom below the state whose large Cr spins are parallel. The list leaves out further states, from −7.3 up. The atoms that count as magnetic here are 2/3 of the V and all of the Cr.", "In its magnetic order, a distortion shifts atoms by up to 0.01 Å, which is averaged out in the structure that is given."]}}